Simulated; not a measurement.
{"formula": "C16H8Br2N2", "space_group": "Cc", "property": "refractive index and optical absorption", "method": {"name": "r²SCAN+rVV10 by independent particles, moved to HSE06's gap, without excitons, local fields, phonons or spin–orbit coupling", "program": "dft", "known_error": "In our tests on three crystals of molecules or rare-gas atoms the refractive index was 6 to 9% too high, partly because their relaxed cells are denser than the measured ones."}, "notes": ["Local fields, which are strong in a molecule or a molecular ion, would lower the index most along its bonds, and can halve the birefringence.", "The onsets rest on HSE06's gap, which is too narrow in such crystals, and leave out excitons, which lower a real edge and so take back much of that error, or reverse it. In our two tests, that gap lay 0.3 and 0.4 eV above the measured edge of absorption.", "Coordinates of k are in the reciprocal axes of the conventional cell.", "The remaining notes are on the crystal's structure and ground state.", "In a crystal of molecules, the gap in r²SCAN+rVV10 was typically 35 to 45% narrower than by G₀W₀ in our tests."], "structure": {"cell": {"a": 13.665, "b": 11.855, "c": 8.393, "beta": 102.24}, "sites": [["C", "4a", 0, -0.0005, 0], ["C", "4a", 0.013, 0.3184, 0.9817], ["C", "4a", 0.0348, 0.1059, 0.974], ["C", "4a", 0.0747, 0.3603, 0.8917], ["C", "4a", 0.199, 0.2272, 0.2971], ["C", "4a", 0.2713, 0.2425, 0.1999], ["C", "4a", 0.285, 0.0366, 0.1627], ["C", "4a", 0.3032, 0.3512, 0.1741], ["C", "4a", 0.3117, 0.1489, 0.1325], ["C", "4a", 0.3644, 0.4186, 0.6008], ["C", "4a", 0.3754, 0.3703, 0.0815], ["C", "4a", 0.3819, 0.168, 0.0366], ["C", "4a", 0.4002, 0.3121, 0.5777], ["C", "4a", 0.4127, 0.2762, 0.0115], ["C", "4a", 0.4126, 0.4844, 0.06], ["C", "4a", 0.4847, 0.297, 0.5091], ["H", "4a", 0.043, 0.0723, 0.4741], ["H", "4a", 0.1021, 0.1123, 0.9265], ["H", "4a", 0.2723, 0.4203, 0.232], ["H", "4a", 0.2971, 0.4252, 0.649], ["H", "4a", 0.3609, 0.2387, 0.6098], ["H", "4a", 0.4125, 0.0971, 0.9822], ["H", "4a", 0.4675, 0.287, 0.9367], ["H", "4a", 0.476, 0.1183, 0.542], ["N", "4a", 0.1392, 0.2165, 0.375], ["N", "4a", 0.267, 0.0567, 0.6862], ["Br", "4a", 0.0927, 0.4813, 0.382], ["Br", "4a", 0.1468, 0.2787, 0.764]], "relaxed_in": "r²SCAN+rVV10", "starting_structure": "a measured one from the Crystallography Open Database"}, "values": {"refractive_index_at_long_wavelengths": 2.01, "electronic_permittivity": 4.03, "refractive_index_at_589_nm": 2.2, "refractive_index_at_589_nm_by_polarisation": {"at 43° from c": 1.57, "at 31° from a": 2.28, "along b": 2.62}, "birefringence_at_long_wavelengths": 0.743, "birefringence_at_589_nm": 1.044, "abbe_number": 4.5, "onset_of_direct_absorption_at_1_per_μm_eV": 2.92, "onset_above_band_gap_eV": 0.01, "onset_of_direct_absorption_at_10_per_μm_eV": 2.92, "direct_absorption_at_589_nm_per_μm": 0, "efficiency_of_an_ideal_solar_cell_0.5_μm_thick_by_direct_absorption_percent": 4.9}, "ground_state": {"method": "r²SCAN+rVV10", "program": "dft", "energy_above_hull_meV_per_atom": 397, "magnetic_order": "none"}, "notes_on_the_results": {"notes": ["Every transition is moved up by 0.62 eV, which makes the least direct gap 2.92 eV, as in HSE06. That is also its band gap, to within 0.02 eV.", "The transition across r²SCAN+rVV10's least direct gap, at a point near k = (0, 0.7, 0), is weak: its Kane energy 2|p|²/m is 0.88 eV, as a mean over polarisations. The first transition at that point whose mean Kane energy is 1 eV or more lies 0.33 eV higher. But absorption is strong just above that gap, so the transition across the least direct gap doesn't describe the edge.", "The polarisations' onsets lie close together: their spread, from where one reaches 1 per μm to where all do, is 0.03 eV.", "Up to 10 eV, the mean ε₂, smoothed by 0.1 eV, has 7 peaks, of which the lowest in energy and the most prominent are 7.1 at 3.1 eV, 3.4 at 4.6 eV, 2.7 at 6.1 eV and 3.1 at 9.2 eV.", "Sunlight (AM1.5G) offers 2.4 mA/cm² above the band gap of 2.91 eV, of which a film 500 nm thick on a mirror, with no reflection at its front, absorbs 2.1. With only the radiative loss of a perfect absorber with that gap, a film's efficiency would be 4.9%."]}, "run_times": {"this_property": ["HSE06 single point with band energies (56 atoms, 18 k-points, bands at 6 k-points): 66 s on 32 vCPUs (Intel Xeon).", "r²SCAN+rVV10 single point with independent-particle optics (56 atoms, 30 k-points, 15-point k-mesh for the optics, 246 bands, k·p interpolation between the k-points): 61 s on 16 vCPUs (Intel Xeon).", "r²SCAN+rVV10 single point with independent-particle optics (56 atoms, 30 k-points, 1 k-point for the optics, 76 empty bands): 29 s on 16 vCPUs (AMD EPYC).", "Together these used 59 vCPU-minutes."]}}